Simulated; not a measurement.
{"formula": "CsTbS2", "space_group": "R-3m", "property": "large polarons", "method": {"name": "r²SCAN+rVV10, by Fröhlich's model and Feynman's solution of it, from the band masses, the Born charges and the vibrations at Γ, with the response to a field in r²SCAN", "program": "our DFT code", "known_error": "In our tests on six simple semiconductors and halides, the electrons' coupling lay within 20% of the value that follows from measurements in five (listed by Devreese, arXiv:cond-mat/0004497) and was half of it in CuCl (whose measured phonon we took from memory), and holes, edges of d or f bands and compounds of Pb, Bi or Po weren't tested; none of those tests used our PAW files with 4f in the core."}, "notes": ["With 4f held in the core, the band edges are those of the other electrons, and the real crystal may have a 4f level between them.", "Masses are in electron masses, at the polar phonons' energy from each band edge, and α is the Fröhlich coupling. The model leaves out short-range forces, which can trap a carrier whatever its α.", "Here k is in the reciprocal vectors of the cell that is given.", "The remaining notes are on the crystal's structure and ground state.", "Tb is calculated as trivalent, with its 4f electrons held in the core, so their moment and levels are left out. Its PAW file is pslibrary's, regenerated with an added f projector that was set by agreement with VASP.", "The gap in r²SCAN+rVV10 is usually too narrow, but the 4f levels that are left out, above all Pr's and Tb's, can really lie inside a wide gap, and make the real one narrower still."], "structure": {"cell": {"a": 4.073, "c": 24.077}, "sites": [["Cs", "3a", 0, 0, 0], ["Tb", "3b", 0, 0, 0.5], ["S", "6c", 0, 0, 0.2279]], "relaxed_in": "r²SCAN+rVV10", "starting_structure": "a calculated one from the Materials Project"}, "values": {"electron_frohlich_coupling": 1.87, "electron_polaron_binding_meV": 63, "electron_polaron_mass_m_e": 0.7, "hole_frohlich_coupling": 2.42, "hole_polaron_binding_meV": 82, "hole_polaron_mass_m_e": 1.4, "mean_longitudinal_polar_phonon_meV": 33}, "ground_state": {"method": "r²SCAN+rVV10", "program": "our DFT code", "energy_above_hull_meV_per_atom": 0, "magnetic_order_without_4f_moments": "none"}, "notes_on_the_results": {"notes": ["ε∞ is 4.68 and ε₀ is 11.8, and 1/ε∞ − 1/ε₀, as a mean over directions, is 0.128. The longitudinal polar modes that screen most lie between 27 and 36 meV.", "Electrons, at the zone-boundary point k = (0, 0.5, 1): the conductivity mass is 0.47, and α uses ⟨√m⟩² = 0.51. Summed over the polar modes, α is 1.87, and with a mean phonon of 33 meV the length √(ħ/2mω) is 15.0 Å. The polaron is bound by 63.4 meV, and its mass is 0.70. With the band's anisotropy, the coupling is taken to add to the polaron's mass as α = 2.09 would in a round band. By direction and band, the masses run from about 0.29 to 1.3 or more, so one mass stands for them only roughly.", "Holes, at Γ: the conductivity mass is 0.79, and α uses ⟨√m⟩² = 0.85, over 2 bands. Summed over the polar modes, α is 2.42, and with a mean phonon of 33 meV the length √(ħ/2mω) is 11.7 Å. The polaron is bound by 81.8 meV, and its mass is 1.4. With the band's anisotropy, the coupling is taken to add to the polaron's mass as α = 2.86 would in a round band. The bands' mixing, which is left out, would make the polaron heavier. By direction and band, the masses run from about 0.26 to 2.7 or more, so one mass stands for them only roughly."]}, "run_times": {"this_property": ["Our DFT code, r²SCAN+rVV10 finite-difference Γ-point phonons with their ground state (4 atoms, 196 k-points): 51 s on 16 vCPUs (AMD EPYC).", "Our DFT code, r²SCAN DFPT permittivity and Born charges with their ground state (4 atoms, 196 k-points, 256-point k-mesh for the field's response in a reduced basis, 672-point k-mesh for the sum of the electric susceptibility): 2.7 min on 4 vCPUs (Intel Xeon).", "Our DFT code, r²SCAN+rVV10 single point with band energies, 2 runs (4 atoms, 100 k-points): 7 s (bands at 56 k-points) and 12 s (bands at 98 k-points) on 4 vCPUs.", "Together these used 26 vCPU-minutes."]}}